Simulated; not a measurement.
{"formula": "Hf2NbPd", "space_group": "P4/mmm", "property": "relaxed structure and formation energy", "method": {"name": "r²SCAN", "program": "dft", "known_error": "On alloys and other crystals with few anions or none in our tests, it missed measured formation enthalpies by 0.05 eV per atom and volumes by 1.5% on average. Its competing phases and elements may have used any of our builds. Put on one zero, their energies agreed within 0.13 meV per atom in nine of ten, but about one magnetic run in fifty ended in another state."}, "notes": ["A learned potential took the relaxation's first steps, and DFT finished it. No distortion of lower symmetry was looked for, except any that an order of spins or orbitals brings, so the crystal may be unstable against one.", "The values with spin–orbit coupling rest on a further run, with no atom moved. All the others leave it out.", "The hull is built from a list of measured and predicted phases of these elements, in the same method. Most of those were relaxed by a learned potential and then loosely by DFT, which in a few left the potential's cell as it was.", "In our tests the cohesive energies of 22 transition metals missed by 0.4 eV per atom on average, and a compound carries its elements' errors in proportion.", "The states at the Fermi level are averaged over about 0.1 eV.", "The formation energy is relative to hcp Hf, bcc Nb and fcc Pd (ferromagnetic in r²SCAN, unlike the real metal; the moments lower that metal by about 10 meV per Pd atom).", "Our list of phases has no other structure of this formula, so none was compared."], "structure": {"cell": {"a": 3.335, "c": 6.776}, "sites": [["Hf", "2g", 0, 0, 0.2528], ["Nb", "1c", 0.5, 0.5, 0], ["Pd", "1d", 0.5, 0.5, 0.5]], "relaxed_in": "r²SCAN", "before_relaxation": {"source": "a calculated one from the Alexandria database", "space_group": "P4/mmm", "cell": {"a": 3.35, "c": 6.799}, "sites": [["Hf", "2g", 0, 0, 0.2508], ["Nb", "1c", 0.5, 0.5, 0], ["Pd", "1d", 0.5, 0.5, 0.5]]}}, "values": {"formation_energy_eV_per_atom": -0.351, "energy_above_hull_meV_per_atom": 44, "cohesive_energy_eV_per_atom": 6.17, "band_gap_eV": 0.0, "states_at_fermi_level_per_eV_per_atom": 0.81, "unenhanced_sommerfeld_coefficient_mJ_per_K2_per_mol_of_atoms": 1.9, "density_g_per_cm3": 12.26, "volume_Å3_per_atom": 18.84, "magnetic_order": "none", "formation_energy_with_spin_orbit_eV_per_atom": -0.353, "band_gap_with_spin_orbit_eV": 0.0, "states_at_fermi_level_with_spin_orbit_per_eV_per_atom": 0.82, "dimensions_of_bonding": 3, "is_polar": false, "nearest_neighbours_Å": {"Hf–Pd": 2.89, "Hf–Nb": 2.91}, "neighbours": {"Hf": "4 Pd at 2.89 Å, 4 Nb at 2.91 Å and 6 Hf (4 at 3.34, 1 at 3.35 and 1 at 3.43 Å)", "Nb": "8 Hf at 2.91 Å, 4 Nb at 3.34 Å and 2 Pd at 3.39 Å", "Pd": "8 Hf at 2.89 Å, 4 Pd at 3.34 Å and 2 Nb at 3.39 Å"}, "lowest_mixture_of_other_formulas": [{"formula": "Hf2Nb2Pd", "space_group": "I4/mmm", "share_of_atoms": 0.625, "formation_energy_eV_per_atom": -0.323, "structure_is_by_analogy": true}, {"formula": "Hf2Pd", "space_group": "I4/mmm", "share_of_atoms": 0.375, "formation_energy_eV_per_atom": -0.514, "structure_is_from": "the Materials Project"}], "energy_above_that_mixture_meV_per_atom": 44}, "notes_on_the_results": {"notes": ["No lower state came from starting with parallel or opposed spins."]}, "run_times": {"relaxation_and_ground_state": ["The learned potential PET-MAD, first guess at the structure, which DFT may not use (4 atoms): 11 s on 4 vCPUs (Intel Xeon).", "r²SCAN single point, 17 runs: from 6 s (4 atoms, 432 k-points, spin-polarised, light settings) to 23 s (8 atoms, 216 k-points, spin-polarised, light settings) on 4 vCPUs (AMD EPYC), summing to 3.1 min.", "r²SCAN relaxation (4 atoms, 486 k-points, 5 steps): 13 s on 4 vCPUs (AMD EPYC).", "r²SCAN relaxation (4 atoms, 2,744 k-points, 5 steps): 13 s on 16 vCPUs (AMD EPYC).", "r²SCAN single point with band energies (4 atoms, 576 k-points, bands at 270 k-points): 17 s on 4 vCPUs (AMD EPYC).", "r²SCAN single point with density of states (4 atoms, 1,728 k-points): 20 s on 4 vCPUs (AMD EPYC).", "r²SCAN+SOC single point with density of states (4 atoms, 1,728 k-points): 18 s on 16 vCPUs (AMD EPYC).", "Together these used 25 vCPU-minutes."]}}